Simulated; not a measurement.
{"formula": "C9H13Cl2N3O", "space_group": "P-1", "property": "effective masses", "method": {"name": "r²SCAN+rVV10 without spin–orbit coupling or phonons, as the bare bands' conductivity masses, averaged over each edge's carriers at 300 K", "program": "The DFT code and BoltzTraP2 26.3.1"}, "notes": ["A carrier's mass is the harmonic mean over directions.", "The distance to the next band is the least at one k-point, among the states within 0.1 eV of the edge.", "Values are capped at 50 mₑ. A heavier mass is only rough, and the interpolation's noise can make it far too light.", "Coordinates of k are in the reciprocal axes of the conventional cell.", "The remaining notes are on the crystal's structure and ground state.", "In a crystal of molecules, the gap in r²SCAN+rVV10 was typically 35 to 45% narrower than by G₀W₀ in our tests."], "structure": {"cell": {"a": 6.871, "b": 8.851, "c": 9.906, "alpha": 70.12, "beta": 89.28, "gamma": 70.41}, "sites": [["C", "2i", 0.0309, 0.1757, 0.4993], ["C", "2i", 0.0567, 0.1827, 0.7407], ["C", "2i", 0.1018, 0.6528, 0.3095], ["C", "2i", 0.1191, 0.6639, 0.5513], ["C", "2i", 0.1188, 0.0988, 0.6445], ["C", "2i", 0.1884, 0.5741, 0.4562], ["C", "2i", 0.319, 0.4117, 0.2588], ["C", "2i", 0.34, 0.4077, 0.5007], ["C", "2i", 0.4021, 0.3262, 0.4032], ["H", "2i", -0.0356, 0.7842, 0.8654], ["H", "2i", 0.0892, 0.1073, 0.4264], ["H", "2i", 0.1249, 0.6296, 0.107], ["H", "2i", 0.1706, 0.6164, 0.8938], ["H", "2i", 0.1854, 0.6011, 0.6635], ["H", "2i", 0.19, 0.1978, 0.9141], ["H", "2i", 0.2391, 0.9729, 0.68], ["H", "2i", 0.2262, 0.8601, 0.9275], ["H", "2i", 0.3254, 0.9222, 0.0465], ["H", "2i", 0.3636, 0.3592, 0.1741], ["H", "2i", 0.4055, 0.3437, 0.6133], ["H", "2i", 0.421, 0.9451, 0.8848], ["H", "2i", 0.5147, 0.197, 0.4377], ["O", "2i", 0.1056, 0.7218, 0.916], ["N", "2i", 0.1303, 0.1172, 0.8873], ["N", "2i", 0.1749, 0.568, 0.2169], ["N", "2i", 0.2864, 0.9503, 0.9375], ["Cl", "2i", 0.3361, 0.0067, 0.232], ["Cl", "2i", 0.3487, 0.3747, 0.9033]], "relaxed_in": "r²SCAN+rVV10", "starting_structure": "a measured one from the Crystallography Open Database"}, "values": {"electron_mass_mₑ": 6.8, "electron_masses_by_direction_mₑ": {"at 12° from a": 3.2, "at 13° from [1−10]": 7.9, "normal to the ab plane": "over 50"}, "electron_density_of_states_mass_mₑ": 6.7, "effective_density_of_conduction_states_at_300_K_per_cm3": 4.3e+20, "conduction_bottom_at": "zone-boundary point k = (0.5, 0.5, 0.5)", "distance_to_the_next_conduction_band_eV": 0.26, "hole_mass_mₑ": 3.4, "hole_masses_by_direction_mₑ": {"at 19° from the normal to the bc plane": 1.5, "at 13° from [01−1]": 4.5, "at 15° from [011]": "over 50"}, "hole_density_of_states_mass_mₑ": 4.9, "effective_density_of_valence_states_at_300_K_per_cm3": 2.7e+20, "valence_top_at": "zone-boundary point k = (0, 0, 0.5)", "distance_to_the_next_valence_band_eV": 0.07}, "ground_state": {"method": "r²SCAN+rVV10", "program": "dft", "energy_above_hull_meV_per_atom": 202, "magnetic_order": "none"}, "notes_on_the_results": {"notes": ["Electrons, whose edge lies at the zone-boundary point k = (0.5, 0.5, 0.5): 3.24 mₑ at 12° from a, 7.87 at 13° from [1−10] and 370 normal to the ab plane, with a harmonic mean of 6.84. Their density-of-states mass, with all bands and valleys, is 6.68 mₑ. At the edge's own wavevector, the next band lies 0.52 eV higher. Among the states within 0.1 eV of the edge, that vertical distance falls to about 0.26 eV.", "Holes, whose edge lies at the zone-boundary point k = (0, 0, 0.5): 1.52 mₑ at 19° from the normal to the bc plane, 4.52 at 13° from [01−1] and 140 at 15° from [011], with a harmonic mean of 3.39. Their density-of-states mass, with all bands and valleys, is 4.90 mₑ. At the edge's own wavevector, the next band lies 0.25 eV lower. Among the states within 0.1 eV of the edge, that vertical distance falls to about 0.07 eV."], "on_the_method": {"known_error": "We have no test on crystals of molecules or on bands as narrow as its electrons' and holes', whose masses depend strongly on the functional, and whose real carriers often hop as small polarons."}}, "run_times": {"this_property": ["r²SCAN+rVV10 single point with band energies, 5 runs (56 atoms, 24 k-points): from 17 s (bands at 61 k-points) to 43 s (bands at 320 k-points) on 16 vCPUs (AMD EPYC), summing to 2.5 min.", "BoltzTraP2, band interpolation and Boltzmann transport (56 atoms, 4 bands, 561 irreducible k-points): 5 s on 4 vCPUs (Intel Xeon).", "Together these used 40 vCPU-minutes."]}}